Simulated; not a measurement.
{"formula": "TlCr3S5", "space_group": "C2/m", "property": "Bader charges", "method": {"name": "r²SCAN, with Bader's analysis of the density", "program": "our DFT code", "known_error": "In our tests on over 100 crystals, our DFT code's and VASP's mean charges of an element differed by 0.01 e in the median, and by about 0.3 e at most, in perchlorates, where our DFT code's match a calculation with all the electrons."}, "notes": ["Sites are numbered by element in the order of the structure's list, and are given only where an element's atoms differ by 0.05 e or more.", "A Bader charge is not an oxidation state: in a salt it's usually smaller, and in an alloy it also counts how the atoms share the space.", "Our own script averages the atoms' charges, and gives any maximum of the density on a bond between two like atoms of a non-metal or metalloid to those atoms.", "The values leave out spin–orbit coupling.", "The remaining notes are on the crystal's structure and ground state.", "r²SCAN can choose the wrong magnetic order, or give one to a crystal that really has none."], "caution": "The crystal's structure or ground state is in some doubt; see the notes after the results.", "values": {"mean_charges_e": {"Tl": 0.67, "Cr": 1.4, "S": -0.97}, "charges_of_unlike_sites_e": {"S1": -1.04, "S2": -0.96, "S3": -0.91, "S4": -0.97, "S5": -1.0}, "mean_basin_volumes_Å3": {"Tl": 29.4, "Cr": 9.6, "S": 22.9}}, "structure": {"cell": {"a": 19.435, "b": 3.501, "c": 12.006, "beta": 122.22}, "sites": [["Tl", "4i", 0.2372, 0, 0.3238], ["Cr", "2a", 0, 0, 0], ["Cr", "2c", 0, 0, 0.5], ["Cr", "4i", 0.3364, 0, 0.1122], ["Cr", "4i", 0.4866, 0, 0.7273], ["S", "4i", 0.0763, 0, 0.8933], ["S", "4i", 0.0911, 0, 0.4179], ["S", "4i", 0.2443, 0, 0.8818], ["S", "4i", 0.4204, 0, 0.8462], ["S", "4i", 0.422, 0, 0.3505]], "relaxed_in": "r²SCAN", "starting_structure": "a calculated one from the Materials Project"}, "ground_state": {"method": "r²SCAN", "program": "our DFT code", "energy_above_hull_meV_per_atom": 0, "magnetic_order": "ferrimagnetic", "kind_of_order_is_decided_in_this_method": false}, "notes_on_the_results": {"notes": ["The remaining notes are on the crystal's structure and ground state.", "The magnetic order is undecided, since the lowest states are too close to rank with confidence.", "Against the structure on which the magnetic orders were first compared, the lowest one's relaxation shifts atoms by up to 0.09 Å.", "Without a U, the gap in r²SCAN of a compound with moments on an open d shell can be several times too narrow."]}, "run_times": {"this_property": ["Our DFT code, r²SCAN single point with Bader charges (18 atoms, 144 k-points, spin-polarised): 38 s on 16 vCPUs (AMD EPYC)."]}}